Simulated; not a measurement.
{"material": "amorphous La₀.₇Al₀.₃O₁.₅ on SiGe₃", "family": "amorphous insulators on silicon, germanium and other cubic channels", "design": {"channel": "SiGe3", "host": "La", "guest": "Al", "share": 0.3, "nitrogen": 0}, "what": "one periodic stack of amorphous La₀.₇Al₀.₃O₁.₅ and SiGe₃(001), with two interfaces", "formula": "Al14La32Ge64O85Si24", "method": "A stack is periodic, with two abrupt interfaces on SiGe₃(001), and has no native oxide, interlayer, hydrogen or fixed charge. The insulator has just enough extra anions to take the electrons of the faces' cut bonds. The channel is an unstrained, ordered cell of eight atoms, and not a random alloy. The insulator was melted and quenched between the faces by the learned potential PET-MAD, with every mass set to 25 u, under restraints that keep the channel whole, its back bonds free of anions, the anions apart and the film unpolarised. Then r²SCAN relaxed it for up to about eight steps at one k-point, with the channel's inner planes held, and lined up the two sides by the potentials at their atoms. The insulator's edges are medians over 6 cells of the glass alone, which PET-MAD quenched and r²SCAN relaxed. They are from PBE0 with 1/ε∞ of exact exchange, in one snapshot of PET-MAD's zero-point and 300 K vibrations. The channel's edges are HSE06's at r²SCAN's lattice, with the valence edge raised as spin–orbit coupling raises r²SCAN's. The code is our DFT code, but for the channel's lattice and spin–orbit shift and the glass's ε∞, which are VASP's.", "check_against_measurements": {"summary": "This method failed its check, against internal photoemission from one group on 12 channels and photoemission from seven groups on silicon. Between channels, a change in the insulator's conduction edge over the channel's valence edge was 0.68 eV off (root mean square), where 0.5 was allowed and predicting no change gives 0.70. A change of insulator was 0.69 eV off for electrons, against 0.64, and 0.87 for holes, against 0.92. Without silica, both were about twice as far off as predicting no change. Against internal photoemission, the conduction edges of insulators other than silica lay 0.5 eV too low on silicon, on average, and 0.5 eV too high on germanium. Barriers for holes were 0.7 eV too high on average, and Al₂O₃'s and HfO₂'s on silicon 0.9 to 2.3 eV too high. Nine of the alloy channels weren't compared, SiGe among them. The channel's gap, which the barrier for electrons subtracts, is unchecked, as are the density, the permittivity and the bonds.", "properties": {}}, "caveats": ["The potential feels no long-range field, and it sets where the ions near the interface end up, and so the interface's dipole. Melting eight pairs again in r²SCAN moved their mean barriers by up to 0.7 eV, and the standard errors leave that out.", "A stack has a gap if r²SCAN gives it over 0.3 eV at its one k-point. The others are averaged in, and the mean is unsound if they are the majority.", "By our own rule, a cell is partly crystallised if its cations' strongest Bragg peak is over half a perfect crystal's. Glassy ones have 0.15 to 0.4 of it, and some lie between.", "The hybrid's gaps of these glasses can miss those of real films by about 2 eV either way. Silica's is 9.9 eV against a measured 8.9 (Afanas'ev and Stesmans, 2000)."], "this_stack": {"electron_barrier_ev": 2.288, "hole_barrier_ev": 2.401, "r2scan_gap_at_one_k_point_ev": 1.17}, "mean_of_all_stacks": {"electron_barrier_ev": 2.613, "hole_barrier_ev": 2.075, "percent_with_a_gap": 80.0}, "partly_crystallised": false, "strongest_bragg_peak_of_the_cations": 0.255, "mean_atom_of_the_channel_faces": {"bonds_to_insulator_anions": 2.062, "bonds_to_insulator_cations": 0.062, "bonds_along_the_face": 0.0, "share_with_under_four_bonds": 0.0}, "largest_force_left_ev_angstrom": 0.261, "quench_ps": 13.8, "structure_from_learned_potential": {"lattice_angstrom": [[11.229, 0.0, 0.0], [0.0, 11.229, 0.0], [0.0, 0.0, 32.211]], "sites_fractional": [["Ge", 0.9915, 0.9817, 0.4356], ["Ge", 0.2927, 0.2653, 0.4313], ["Ge", 0.0064, 0.5104, 0.4295], ["Ge", 0.2347, 0.7182, 0.4395], ["Ge", 0.5113, 0.0099, 0.4312], ["Ge", 0.7291, 0.2146, 0.4312], ["Ge", 0.4941, 0.4824, 0.4305], ["Ge", 0.755, 0.7739, 0.4295], ["Ge", 0.3804, 0.1209, 0.3862], ["Ge", 0.3709, 0.6188, 0.3909], ["Ge", 0.8776, 0.114, 0.3897], ["Ge", 0.868, 0.6253, 0.389], ["Si", 0.1326, 0.3706, 0.3925], ["Si", 0.1347, 0.87, 0.3954], ["Si", 0.6319, 0.3695, 0.3899], ["Si", 0.6229, 0.8817, 0.3864], ["Si", 0.2464, 0.9957, 0.3496], ["Si", 0.2469, 0.4963, 0.3484], ["Si", 0.7503, 0.999, 0.3464], ["Si", 0.7472, 0.4969, 0.3481], ["Ge", 0.0024, 0.2506, 0.3498], ["Ge", 0.0042, 0.7545, 0.3497], ["Ge", 0.5049, 0.252, 0.3465], ["Ge", 0.4972, 0.7485, 0.3488], ["Ge", 0.1264, 0.1236, 0.305], ["Ge", 0.3736, 0.3764, 0.305], ["Ge", 0.1264, 0.6236, 0.305], ["Ge", 0.3736, 0.8764, 0.305], ["Ge", 0.6264, 0.1236, 0.305], ["Ge", 0.8736, 0.3764, 0.305], ["Ge", 0.6264, 0.6236, 0.305], ["Ge", 0.8736, 0.8764, 0.305], ["Ge", 0.0014, 0.9986, 0.2605], ["Ge", 0.2486, 0.2514, 0.2605], ["Ge", 0.0014, 0.4986, 0.2605], ["Ge", 0.2486, 0.7514, 0.2605], ["Ge", 0.5014, 0.9986, 0.2605], ["Ge", 0.7486, 0.2514, 0.2605], ["Ge", 0.5014, 0.4986, 0.2605], ["Ge", 0.7486, 0.7514, 0.2605], ["Ge", 0.3736, 0.1236, 0.2169], ["Ge", 0.3736, 0.6236, 0.2169], ["Ge", 0.8736, 0.1236, 0.2169], ["Ge", 0.8736, 0.6236, 0.2169], ["Si", 0.1264, 0.3764, 0.2169], ["Si", 0.1264, 0.8764, 0.2169], ["Si", 0.6264, 0.3764, 0.2169], ["Si", 0.6264, 0.8764, 0.2169], ["Si", 0.2486, 0.9986, 0.1743], ["Si", 0.2486, 0.4986, 0.1743], ["Si", 0.7486, 0.9986, 0.1743], ["Si", 0.7486, 0.4986, 0.1743], ["Ge", 0.0014, 0.2514, 0.1743], ["Ge", 0.0014, 0.7514, 0.1743], ["Ge", 0.5014, 0.2514, 0.1743], ["Ge", 0.5014, 0.7514, 0.1743], ["Ge", 0.1264, 0.1236, 0.1307], ["Ge", 0.3736, 0.3764, 0.1307], ["Ge", 0.1264, 0.6236, 0.1307], ["Ge", 0.3736, 0.8764, 0.1307], ["Ge", 0.6264, 0.1236, 0.1307], ["Ge", 0.8736, 0.3764, 0.1307], ["Ge", 0.6264, 0.6236, 0.1307], ["Ge", 0.8736, 0.8764, 0.1307], ["Ge", 0.0038, 0.0032, 0.0863], ["Ge", 0.2411, 0.2586, 0.0853], ["Ge", 0.9985, 0.5071, 0.0838], ["Ge", 0.2523, 0.75, 0.0851], ["Ge", 0.5005, 0.0063, 0.0861], ["Ge", 0.7454, 0.2562, 0.0844], ["Ge", 0.5075, 0.5014, 0.0842], ["Ge", 0.7534, 0.749, 0.0849], ["Ge", 0.3694, 0.1346, 0.0439], ["Ge", 0.3893, 0.6338, 0.0398], ["Ge", 0.8774, 0.131, 0.0428], ["Ge", 0.8634, 0.6162, 0.0362], ["Si", 0.1314, 0.393, 0.0388], ["Si", 0.1397, 0.8886, 0.044], ["Si", 0.6371, 0.3909, 0.0374], ["Si", 0.6397, 0.8921, 0.0451], ["Si", 0.2774, 0.9924, 0.999], ["Si", 0.281, 0.4991, 0.9972], ["Si", 0.7782, 0.9903, 0.9996], ["Si", 0.7574, 0.4657, 0.9777], ["Ge", 0.989, 0.2694, 0.9978], ["Ge", 0.9923, 0.7815, 0.0048], ["Ge", 0.4811, 0.2758, 0.0008], ["Ge", 0.5045, 0.7936, 0.9994], ["O", 0.7186, 0.6596, 0.7978], ["O", 0.3925, 0.9095, 0.9851], ["O", 0.6689, 0.5839, 0.7153], ["La", 0.7665, 0.3613, 0.7132], ["La", 0.2655, 0.7335, 0.6033], ["Al", 0.7743, 0.9947, 0.8595], ["La", 0.2899, 0.737, 0.7688], ["O", 0.5692, 0.5496, 0.472], ["O", 0.5056, 0.9046, 0.5592], ["O", 0.918, 0.2014, 0.5564], ["La", 0.7171, 0.7131, 0.9017], ["Al", 0.5869, 0.4335, 0.8994], ["O", 0.6303, 0.421, 0.7777], ["Al", 0.8376, 0.1037, 0.7742], ["O", 0.3899, 0.3776, 0.4513], ["O", 0.6594, 0.3984, 0.9465], ["O", 0.1685, 0.8054, 0.6647], ["La", 0.5771, 0.2661, 0.6156], ["Al", 0.6148, 0.575, 0.7677], ["O", 0.3458, 0.8728, 0.8207], ["O", 0.3939, 0.1919, 0.5894], ["O", 0.2414, 0.3699, 0.6677], ["O", 0.2565, 0.1832, 0.4752], ["O", 0.8671, 0.8752, 0.8832], ["O", 0.5542, 0.5815, 0.89], ["La", 0.2762, 0.9834, 0.6761], ["O", 0.23, 0.8964, 0.5647], ["O", 0.2358, 0.5866, 0.9589], ["O", 0.3726, 0.1401, 0.7135], ["O", 0.3113, 0.8027, 0.9082], ["O", 0.0709, 0.666, 0.5866], ["O", 0.9389, 0.3578, 0.8704], ["La", 0.0796, 0.5635, 0.5293], ["O", 0.612, 0.1224, 0.4506], ["Al", 0.0468, 0.934, 0.7533], ["Al", 0.8095, 0.8763, 0.5048], ["O", 0.4898, 0.1917, 0.9539], ["O", 0.9434, 0.8895, 0.622], ["La", 0.2095, 0.268, 0.606], ["La", 0.0785, 0.4525, 0.7132], ["O", 0.0163, 0.2091, 0.9472], ["O", 0.4446, 0.9398, 0.4731], ["La", 0.7381, 0.4725, 0.5106], ["La", 0.5642, 0.259, 0.8231], ["O", 0.7079, 0.2862, 0.5532], ["Al", 0.5679, 0.608, 0.5955], ["O", 0.3649, 0.0592, 0.8774], ["O", 0.1093, 0.6189, 0.4503], ["O", 0.1969, 0.3867, 0.8922], ["La", 0.0302, 0.224, 0.8283], ["La", 0.5337, 0.7364, 0.6935], ["Al", 0.196, 0.7245, 0.9322], ["O", 0.6763, 0.6119, 0.555], ["O", 0.8983, 0.6085, 0.8671], ["O", 0.1502, 0.3874, 0.5461], ["O", 0.5801, 0.7983, 0.9511], ["La", 0.5409, 0.9993, 0.9211], ["O", 0.0671, 0.7855, 0.9539], ["O", 0.8858, 0.8968, 0.9849], ["O", 0.4124, 0.8527, 0.6406], ["La", 0.0725, 0.2426, 0.5026], ["La", 0.3542, 0.0466, 0.5364], ["O", 0.7014, 0.7755, 0.482], ["O", 0.5839, 0.2698, 0.6888], ["La", 0.012, 0.7712, 0.8478], ["O", 0.4563, 0.3561, 0.8828], ["O", 0.4223, 0.8828, 0.7305], ["O", 0.3621, 0.3131, 0.7869], ["La", 0.3036, 0.2331, 0.9187], ["O", 0.7727, 0.0163, 0.5217], ["La", 0.0396, 0.9671, 0.5639], ["O", 0.7341, 0.0519, 0.9568], ["La", 0.0177, 0.4919, 0.9146], ["La", 0.9281, 0.115, 0.6672], ["Al", 0.2899, 0.918, 0.8709], ["O", 0.9924, 0.0656, 0.7761], ["O", 0.8004, 0.2789, 0.6334], ["O", 0.8011, 0.2511, 0.4787], ["O", 0.9648, 0.2989, 0.6958], ["O", 0.8745, 0.3727, 0.9744], ["O", 0.0245, 0.0343, 0.4847], ["La", 0.5843, 0.8629, 0.7971], ["La", 0.8574, 0.692, 0.5993], ["O", 0.4323, 0.6486, 0.5716], ["La", 0.7954, 0.2385, 0.9119], ["O", 0.2158, 0.0496, 0.9583], ["O", 0.0339, 0.7895, 0.7757], ["O", 0.8853, 0.4647, 0.5666], ["O", 0.1984, 0.9544, 0.745], ["Al", 0.8455, 0.3215, 0.5843], ["O", 0.6922, 0.3737, 0.8648], ["O", 0.1152, 0.3719, 0.7847], ["O", 0.5587, 0.4723, 0.6216], ["O", 0.3635, 0.3886, 0.9774], ["O", 0.903, 0.7995, 0.5377], ["O", 0.2715, 0.5125, 0.739], ["O", 0.8017, 0.5786, 0.9504], ["O", 0.7808, 0.1276, 0.7235], ["O", 0.1376, 0.6479, 0.8887], ["La", 0.4955, 0.7464, 0.5114], ["O", 0.9415, 0.4685, 0.4775], ["O", 0.9039, 0.0998, 0.8726], ["O", 0.9342, 0.6851, 0.6707], ["O", 0.1339, 0.9443, 0.8693], ["O", 0.6722, 0.8493, 0.7264], ["O", 0.5314, 0.0768, 0.7834], ["O", 0.8968, 0.5103, 0.7471], ["Al", 0.5445, 0.8908, 0.6116], ["O", 0.8426, 0.2522, 0.7943], ["La", 0.842, 0.7163, 0.7358], ["La", 0.3408, 0.5486, 0.8825], ["Al", 0.2587, 0.4363, 0.7883], ["La", 0.0133, 0.9985, 0.9267], ["O", 0.6393, 0.8872, 0.8669], ["Al", 0.7863, 0.1674, 0.5261], ["La", 0.8293, 0.4683, 0.8181], ["O", 0.164, 0.1311, 0.551], ["O", 0.7716, 0.9882, 0.8038], ["O", 0.6227, 0.7463, 0.6218], ["O", 0.4886, 0.6681, 0.766], ["O", 0.2895, 0.7202, 0.4898], ["O", 0.2808, 0.5662, 0.8178], ["O", 0.9693, 0.9179, 0.706], ["Al", 0.0134, 0.8208, 0.6651], ["La", 0.5865, 0.0566, 0.7082], ["O", 0.1191, 0.0983, 0.6404], ["La", 0.3322, 0.0743, 0.7811], ["La", 0.3984, 0.3516, 0.7106], ["O", 0.5994, 0.0201, 0.6371], ["O", 0.6656, 0.1164, 0.8737], ["O", 0.8713, 0.8773, 0.4502]]}, "structure_after_r2scan": {"lattice_angstrom": [[11.229, 0.0, 0.0], [0.0, 11.229, 0.0], [0.0, 0.0, 32.211]], "sites_fractional": [["Ge", 0.9849, 0.9785, 0.4359], ["Ge", 0.2802, 0.2663, 0.433], ["Ge", 0.0065, 0.5095, 0.4319], ["Ge", 0.2345, 0.7199, 0.4358], ["Ge", 0.5117, 0.0107, 0.4339], ["Ge", 0.7277, 0.2139, 0.4323], ["Ge", 0.4855, 0.477, 0.4329], ["Ge", 0.7531, 0.7691, 0.428], ["Ge", 0.3771, 0.1222, 0.3895], ["Ge", 0.3732, 0.6168, 0.3903], ["Ge", 0.8742, 0.1131, 0.39], ["Ge", 0.8659, 0.6185, 0.3903], ["Si", 0.1282, 0.3725, 0.3924], ["Si", 0.1312, 0.8726, 0.3953], ["Si", 0.6267, 0.3682, 0.3919], ["Si", 0.621, 0.8825, 0.3875], ["Si", 0.247, 0.9973, 0.3496], ["Si", 0.2462, 0.4959, 0.3479], ["Si", 0.7484, 0.9978, 0.346], ["Si", 0.7441, 0.4939, 0.3483], ["Ge", 0.0005, 0.2499, 0.3494], ["Ge", 0.0019, 0.7518, 0.3501], ["Ge", 0.5024, 0.249, 0.3474], ["Ge", 0.4979, 0.7491, 0.3482], ["Ge", 0.1264, 0.1236, 0.305], ["Ge", 0.3736, 0.3764, 0.305], ["Ge", 0.1264, 0.6236, 0.305], ["Ge", 0.3736, 0.8764, 0.305], ["Ge", 0.6264, 0.1236, 0.305], ["Ge", 0.8736, 0.3764, 0.305], ["Ge", 0.6264, 0.6236, 0.305], ["Ge", 0.8736, 0.8764, 0.305], ["Ge", 0.0014, 0.9986, 0.2605], ["Ge", 0.2486, 0.2514, 0.2605], ["Ge", 0.0014, 0.4986, 0.2605], ["Ge", 0.2486, 0.7514, 0.2605], ["Ge", 0.5014, 0.9986, 0.2605], ["Ge", 0.7486, 0.2514, 0.2605], ["Ge", 0.5014, 0.4986, 0.2605], ["Ge", 0.7486, 0.7514, 0.2605], ["Ge", 0.3736, 0.1236, 0.2169], ["Ge", 0.3736, 0.6236, 0.2169], ["Ge", 0.8736, 0.1236, 0.2169], ["Ge", 0.8736, 0.6236, 0.2169], ["Si", 0.1264, 0.3764, 0.2169], ["Si", 0.1264, 0.8764, 0.2169], ["Si", 0.6264, 0.3764, 0.2169], ["Si", 0.6264, 0.8764, 0.2169], ["Si", 0.2486, 0.9986, 0.1743], ["Si", 0.2486, 0.4986, 0.1743], ["Si", 0.7486, 0.9986, 0.1743], ["Si", 0.7486, 0.4986, 0.1743], ["Ge", 0.0014, 0.2514, 0.1743], ["Ge", 0.0014, 0.7514, 0.1743], ["Ge", 0.5014, 0.2514, 0.1743], ["Ge", 0.5014, 0.7514, 0.1743], ["Ge", 0.1264, 0.1236, 0.1307], ["Ge", 0.3736, 0.3764, 0.1307], ["Ge", 0.1264, 0.6236, 0.1307], ["Ge", 0.3736, 0.8764, 0.1307], ["Ge", 0.6264, 0.1236, 0.1307], ["Ge", 0.8736, 0.3764, 0.1307], ["Ge", 0.6264, 0.6236, 0.1307], ["Ge", 0.8736, 0.8764, 0.1307], ["Ge", 0.0016, 0.0021, 0.0877], ["Ge", 0.239, 0.2567, 0.0863], ["Ge", 0.9955, 0.5062, 0.0846], ["Ge", 0.2511, 0.7474, 0.0868], ["Ge", 0.497, 0.006, 0.0875], ["Ge", 0.7437, 0.255, 0.0859], ["Ge", 0.5046, 0.5, 0.0852], ["Ge", 0.7521, 0.7478, 0.0864], ["Ge", 0.3577, 0.123, 0.0456], ["Ge", 0.3769, 0.6221, 0.0412], ["Ge", 0.8654, 0.1199, 0.0452], ["Ge", 0.8501, 0.6057, 0.038], ["Si", 0.1183, 0.3806, 0.0397], ["Si", 0.1284, 0.8774, 0.0467], ["Si", 0.6246, 0.3783, 0.0389], ["Si", 0.6272, 0.8818, 0.0479], ["Si", 0.2628, 0.9786, 0.0022], ["Si", 0.2677, 0.4828, 0.9998], ["Si", 0.7635, 0.9772, 0.0031], ["Si", 0.7346, 0.4408, 0.9794], ["Ge", 0.9725, 0.2529, 0.9988], ["Ge", 0.978, 0.7678, 0.01], ["Ge", 0.4682, 0.2599, 0.002], ["Ge", 0.4905, 0.7808, 0.0035], ["O", 0.6862, 0.6258, 0.7976], ["O", 0.3796, 0.8971, 0.9898], ["O", 0.6298, 0.5516, 0.7152], ["La", 0.7248, 0.3272, 0.7132], ["La", 0.264, 0.7481, 0.6025], ["Al", 0.746, 0.9627, 0.8617], ["La", 0.2572, 0.7026, 0.7709], ["O", 0.5573, 0.5404, 0.4758], ["O", 0.4587, 0.8842, 0.565], ["O", 0.893, 0.1836, 0.5593], ["La", 0.6908, 0.6846, 0.9038], ["Al", 0.5607, 0.4061, 0.9009], ["O", 0.5959, 0.3873, 0.778], ["Al", 0.7931, 0.0677, 0.7744], ["O", 0.3723, 0.3823, 0.4543], ["O", 0.6382, 0.3738, 0.9478], ["O", 0.1538, 0.7764, 0.6665], ["La", 0.5451, 0.2476, 0.615], ["Al", 0.5818, 0.5412, 0.7679], ["O", 0.3124, 0.8321, 0.8258], ["O", 0.3621, 0.1702, 0.592], ["O", 0.2014, 0.324, 0.6737], ["O", 0.2352, 0.1861, 0.4763], ["O", 0.84, 0.8458, 0.8869], ["O", 0.5273, 0.5551, 0.8943], ["La", 0.2185, 0.9741, 0.6801], ["O", 0.1978, 0.8942, 0.5633], ["O", 0.2187, 0.5677, 0.9623], ["O", 0.3353, 0.1052, 0.7184], ["O", 0.29, 0.779, 0.914], ["O", 0.0838, 0.6407, 0.5813], ["O", 0.9138, 0.3254, 0.8707], ["La", 0.1431, 0.5598, 0.524], ["O", 0.6115, 0.124, 0.454], ["Al", 0.0088, 0.9002, 0.7543], ["Al", 0.8039, 0.8632, 0.5035], ["O", 0.4722, 0.172, 0.9562], ["O", 0.9326, 0.8488, 0.6213], ["La", 0.1774, 0.2518, 0.6065], ["La", 0.0401, 0.4146, 0.7144], ["O", 0.9956, 0.187, 0.9496], ["O", 0.4478, 0.9405, 0.4764], ["La", 0.7289, 0.4648, 0.5134], ["La", 0.5393, 0.2277, 0.8238], ["O", 0.6813, 0.2645, 0.5526], ["Al", 0.5373, 0.5899, 0.5937], ["O", 0.3391, 0.028, 0.8799], ["O", 0.1074, 0.6256, 0.448], ["O", 0.1763, 0.3685, 0.9003], ["La", 0.9911, 0.1862, 0.8252], ["La", 0.4949, 0.7073, 0.6956], ["Al", 0.1716, 0.7017, 0.9357], ["O", 0.6537, 0.6069, 0.5559], ["O", 0.8685, 0.5791, 0.8692], ["O", 0.1395, 0.3755, 0.5471], ["O", 0.5639, 0.7797, 0.9555], ["La", 0.5166, 0.9734, 0.9224], ["O", 0.0494, 0.7682, 0.9593], ["O", 0.8729, 0.8844, 0.991], ["O", 0.3936, 0.8774, 0.651], ["La", 0.046, 0.2436, 0.5034], ["La", 0.3228, 0.0394, 0.5353], ["O", 0.6967, 0.7628, 0.4801], ["O", 0.5399, 0.2403, 0.6885], ["La", 0.9821, 0.7436, 0.8494], ["O", 0.4298, 0.331, 0.8852], ["O", 0.3945, 0.8519, 0.7418], ["O", 0.3187, 0.2816, 0.792], ["La", 0.2835, 0.2098, 0.9203], ["O", 0.7597, 0.0001, 0.5218], ["La", 0.0074, 0.9667, 0.5662], ["O", 0.7182, 0.034, 0.96], ["La", 0.9939, 0.4623, 0.9144], ["La", 0.8786, 0.081, 0.667], ["Al", 0.2634, 0.8864, 0.8749], ["O", 0.9486, 0.0317, 0.775], ["O", 0.7635, 0.2535, 0.6355], ["O", 0.7998, 0.2463, 0.4809], ["O", 0.9221, 0.2571, 0.7003], ["O", 0.8566, 0.3546, 0.9761], ["O", 0.0098, 0.0304, 0.4855], ["La", 0.5568, 0.828, 0.7976], ["La", 0.8719, 0.6584, 0.5937], ["O", 0.4012, 0.6252, 0.5666], ["La", 0.7712, 0.2127, 0.9124], ["O", 0.1989, 0.0338, 0.962], ["O", 0.9874, 0.7581, 0.7771], ["O", 0.8493, 0.4419, 0.5723], ["O", 0.1618, 0.9213, 0.7503], ["Al", 0.8113, 0.2972, 0.5868], ["O", 0.665, 0.3475, 0.8662], ["O", 0.0702, 0.3474, 0.7883], ["O", 0.5301, 0.4524, 0.6183], ["O", 0.3533, 0.3742, 0.9813], ["O", 0.8952, 0.7874, 0.5369], ["O", 0.2302, 0.48, 0.7422], ["O", 0.774, 0.5619, 0.9569], ["O", 0.7351, 0.0906, 0.7243], ["O", 0.1093, 0.6271, 0.8929], ["La", 0.4922, 0.7399, 0.5121], ["O", 0.9606, 0.4648, 0.4822], ["O", 0.877, 0.0677, 0.8749], ["O", 0.9225, 0.6467, 0.6704], ["O", 0.1075, 0.9135, 0.8735], ["O", 0.6389, 0.8138, 0.7261], ["O", 0.5069, 0.0479, 0.7854], ["O", 0.8574, 0.4768, 0.7467], ["Al", 0.5188, 0.8829, 0.6153], ["O", 0.7942, 0.213, 0.7972], ["La", 0.8081, 0.6792, 0.7326], ["La", 0.3146, 0.5265, 0.8842], ["Al", 0.2163, 0.4067, 0.7916], ["La", 0.9902, 0.9743, 0.9288], ["O", 0.611, 0.8574, 0.87], ["Al", 0.7663, 0.1522, 0.5253], ["La", 0.802, 0.4388, 0.8182], ["O", 0.1382, 0.1256, 0.5513], ["O", 0.7401, 0.9512, 0.8064], ["O", 0.5631, 0.7256, 0.6245], ["O", 0.4529, 0.6286, 0.7681], ["O", 0.291, 0.7161, 0.4865], ["O", 0.2385, 0.5365, 0.8212], ["O", 0.9484, 0.8866, 0.7042], ["Al", 0.9977, 0.7847, 0.6655], ["La", 0.5404, 0.0229, 0.7057], ["O", 0.0715, 0.0757, 0.6381], ["La", 0.3072, 0.0289, 0.7863], ["La", 0.3594, 0.3142, 0.7166], ["O", 0.6012, 0.0032, 0.6355], ["O", 0.6407, 0.0866, 0.8764], ["O", 0.8676, 0.87, 0.45]]}, "definitions": "The barrier for holes is the channel's valence edge less the insulator's, and that for electrons is the insulator's conduction edge less the channel's. By our own rule, the glass's valence edge passes over one filled level for every 20 anions, which in oxides usually puts it 0.2 to 0.7 eV under the highest, and with nitrogen can put it further. Its conduction edge passes over up to as many empty levels that are spread over fewer than ten atoms.", "run_times": ["r²SCAN and HSE06 on the channel's crystal in our DFT code (8 atoms): 227 s on 16 vCPUs (AMD EPYC).", "melt, quench and vibrations of the glass with PET-MAD, 6 runs (100 atoms): 1,392 to 1,941 s each on 4 vCPUs (AMD EPYC).", "r²SCAN relaxation of the glass in our DFT code, 6 runs (100 atoms): 110 to 1,092 s each on 16 vCPUs (AMD EPYC, Intel Xeon).", "levels of the glass in our DFT code, once with HSE06 and twice with dielectric-dependent PBE0, 6 runs (100 atoms): 223 to 820 s each on 16 vCPUs (AMD EPYC, Intel Xeon).", "melt and quench of the insulator on the channel with PET-MAD, 10 runs (219 atoms): 623 to 1,328 s each on 16 vCPUs (AMD EPYC, Intel Xeon).", "r²SCAN relaxation of the stack in our DFT code, 10 runs (219 atoms): 292 to 923 s each on 16 vCPUs (AMD EPYC, Intel Xeon)."]}